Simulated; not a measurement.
{"formula": "Ra2B5O9I", "space_group": "Pnn2", "property": "relaxed structure and formation energy", "method": {"name": "r²SCAN", "program": "dft", "known_error": "On oxides and halides in our tests, it missed measured formation enthalpies by 0.07 eV per atom and volumes by 1% on average."}, "notes": ["The values with spin–orbit coupling rest on a further run, with no atom moved. All the others leave it out.", "The hull is built from a list of measured and predicted phases of these elements, in the same method. Most of those were relaxed by a learned potential and then loosely by DFT, which in a few left the potential's cell as it was.", "A label such as Ra1 counts that element's sites, in the structure's order.", "Our list of phases has no other structure of this formula, so none was compared.", "Nearly all the compounds of Ra from which the hull is built are copies of like elements' compounds, so a missing competing phase is likelier than usual.", "Radium has no stable isotope, so this crystal is radioactive.", "The gap in r²SCAN is typically 20 to 30% too narrow, by our tests.", "With spin–orbit coupling a gap in r²SCAN is usually too narrow, so it needn't be nearer the real one than the gap without."], "caution": "Some of these results are doubtful; see the notes after them.", "values": {"formation_energy_eV_per_atom": -2.716, "energy_above_hull_meV_per_atom": 8, "cohesive_energy_eV_per_atom": 6.29, "band_gap_eV": 4.68, "gap_is_direct": true, "least_direct_gap_eV": 4.68, "density_g_per_cm3": 5.35, "volume_Å3_per_atom": 14.17, "magnetic_order": "none", "formation_energy_with_spin_orbit_eV_per_atom": -2.714, "band_gap_with_spin_orbit_eV": 4.53, "least_direct_gap_with_spin_orbit_eV": 4.53, "dimensions_of_bonding": 3, "is_polar": true, "nearest_neighbours_Å": {"B–O": 1.36, "Ra–O": 2.69, "O–I": 3.18, "Ra–I": 3.36}, "neighbours": {"Ra1": "7 O at 2.75 to 3.33 Å and 2 I at 3.52 and 3.54 Å [2 more O at 3.86 to 3.92 Å]", "Ra2": "7 O at 2.69 to 3.08 Å and 2 I at 3.36 and 3.37 Å", "B1 and B5": "3 O at 1.36 to 1.40 Å", "B2, B3 and B4": "4 O at 1.44 to 1.57 Å", "O1, O2, O5 and O6": "2 B at 1.36 to 1.50 Å (120 to 143° apart) and 1 Ra at 2.69 to 2.96 Å", "O3, O4 and O9": "2 B at 1.40 to 1.51 Å (121 to 123° apart) and 2 Ra at 2.75 to 3.00 Å", "O7": "2 B at 1.44 and 1.48 Å (135° apart) and 2 Ra at 2.86 and 3.33 Å", "O8": "2 B at 1.38 and 1.57 Å (140° apart) and 2 Ra at 3.06 and 3.08 Å", "I1": "4 Ra (2 at 3.37 and 2 at 3.52 Å)", "I2": "2 O at 3.18 Å and 4 Ra (2 at 3.36 and 2 at 3.54 Å)"}, "shortest_distances_of_other_pairs_Å": {"Ra–B": 3.31}, "lowest_mixture_of_other_formulas": [{"formula": "Ra2B10O17", "space_group": "P-1", "share_of_atoms": 0.569, "formation_energy_eV_per_atom": -2.749, "structure_is_by_analogy": true}, {"formula": "RaB2O4", "space_group": "R-3c", "share_of_atoms": 0.343, "formation_energy_eV_per_atom": -2.853, "structure_is_by_analogy": true}, {"formula": "RaI2", "space_group": "Pnma", "share_of_atoms": 0.088, "formation_energy_eV_per_atom": -2.062, "structure_is_by_analogy": true}], "energy_above_that_mixture_meV_per_atom": 8}, "structure": {"cell": {"a": 12.027, "b": 11.881, "c": 6.745}, "sites": [["Ra", "4c", 0.0218, 0.2125, 0], ["Ra", "4c", 0.2235, 0.5451, 0.1549], ["B", "4c", 0.0477, 0.7324, 0.4697], ["B", "4c", 0.1763, 0.2963, 0.5], ["B", "4c", 0.216, 0.7156, 0.6782], ["B", "4c", 0.232, 0.8121, 0.3431], ["B", "4c", 0.2571, 0.9851, 0.1334], ["O", "4c", 0.062, 0.2763, 0.418], ["O", "4c", 0.0923, 0.7193, 0.654], ["O", "4c", 0.1212, 0.7542, 0.3134], ["O", "4c", 0.1851, 0.2625, 0.7092], ["O", "4c", 0.1997, 0.4193, 0.4837], ["O", "4c", 0.2168, 0.9342, 0.3009], ["O", "4c", 0.2417, 0.7301, 0.8853], ["O", "4c", 0.2432, 0.0989, 0.0977], ["O", "4c", 0.2326, 0.3, 0.0496], ["I", "2a", 0, 0, 0.6393], ["I", "2b", 0, 0.5, -0.1325]], "relaxed_in": "r²SCAN", "before_relaxation": {"source": "a guess, made by putting other elements into a known structure and scaling its cell", "space_group": "Pnn2", "cell": {"a": 11.774, "b": 11.828, "c": 6.792}, "sites": [["Ra", "4c", 0.0193, 0.2315, 0], ["Ra", "4c", 0.2452, 0.5433, 0.1544], ["B", "4c", 0.042, 0.7262, 0.4679], ["B", "4c", 0.1813, 0.2986, 0.5039], ["B", "4c", 0.2129, 0.715, 0.6832], ["B", "4c", 0.2288, 0.8139, 0.3485], ["B", "4c", 0.2484, 0.9892, 0.1342], ["O", "4c", 0.0697, 0.2742, 0.4116], ["O", "4c", 0.085, 0.7064, 0.6551], ["O", "4c", 0.1201, 0.7486, 0.3135], ["O", "4c", 0.1821, 0.2665, 0.7178], ["O", "4c", 0.2046, 0.4243, 0.4834], ["O", "4c", 0.2083, 0.938, 0.3048], ["O", "4c", 0.2299, 0.7305, 0.8975], ["O", "4c", 0.2313, 0.1059, 0.1011], ["O", "4c", 0.2392, 0.3072, 0.0611], ["I", "2a", 0, 0, 0.7729], ["I", "2b", 0, 0.5, 0.0109]]}}, "notes_on_the_results": {"notes": ["DFT reaches this structure both by itself and after a learned potential has taken the relaxation's first steps. No distortion of lower symmetry was looked for, except any that an order of spins or orbitals brings, so the crystal may be unstable against one.", "The crystal's relaxation moved far from the starting structure.", "Through its 7 O and 2 I, each Ra shares faces with 2 Ra, edges with 1 Ra and 4 B, and corners with 3 Ra and 6 B. Through its 3 to 4 O, each B shares edges with 1 to 3 Ra, and corners with 1 to 4 Ra and 3 to 4 B (B–O–B 120 to 143°).", "The formation energy is relative to bcc Ra, α-rhombohedral B, O₂ molecules and solid I₂.", "No moments survive from a start with parallel spins.", "The band gap is direct, at Γ.", "Its band edges weren't searched for again with spin–orbit coupling, so its gap with that may be too wide."]}, "run_times": {"relaxation_and_ground_state": ["The learned potential PET-MAD, first guess at the structure, which DFT may not use (68 atoms): 26 s on 4 vCPUs (Intel Xeon).", "r²SCAN single point, 4 runs (68 atoms): from 22 s (12 k-points) to 2.0 min (12 k-points, spin-polarised) on 16 vCPUs (AMD EPYC), summing to 4.3 min.", "r²SCAN relaxation, 2 runs (68 atoms, 12 k-points): 3.0 min (10 steps) and 5.1 min (11 steps) on 16 vCPUs (AMD EPYC).", "r²SCAN single point with band energies, 2 runs (68 atoms, 12 k-points): 1.9 min (bands at 14 k-points) and 2.3 min (bands at 46 k-points) on 16 vCPUs.", "r²SCAN+SOC single point with band energies (68 atoms, 12 k-points, bands at 11 k-points): 12 min on 16 vCPUs (AMD EPYC).", "Together these used 7.7 vCPU-hours."]}}